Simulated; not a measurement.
{"formula": "CuAuAl2", "space_group": "Pmm2", "property": "orbital make-up of the electronic states", "method": {"name": "r²SCAN, with Löwdin's projections of the states", "program": "our DFT code", "known_error": "In our tests on 61 crystals, our DFT code and VASP agreed within 0.05 eV on a centre and 1 point on a share nine times in ten, but another choice of orbitals often changes a share by 10 to 60% of itself, and typically moves a centre by 0.1 eV, or by 0.3 for an early metal's d and 0.7 for a metal's p."}, "notes": ["Our DFT code projects the states on free atoms' orbitals, made orthogonal by Löwdin's method, and our own script averages over energy, so counts and shares are approximate.", "A shell's centre is the mean energy of the middle 80% of its filled states, over all its element's atoms, and its marks are the means around their 10% and 90% points. Its count includes its share of the bonds, so a formally empty shell has one too.", "Energies are from the Fermi level, and states are counted down to −12 eV, or −17 for Al 3p. A shell may have gaps between its marks, so its centre is a mean and needn't be a level. Weight in a distant band can pull a mark far out, and the centre too.", "Densities of states are of both spins, and are converged to about 5%, except beside narrow peaks and in dips. Those at the Fermi level are averaged over about 0.1 eV, so beside a steep edge they take in its tail.", "The rest of the states lies in shells that aren't named, such as most elements' outer s, or in no orbital, as between the atoms. Most metals' empty p shells aren't projected on, so their neighbours' counts and shares take in part of that weight.", "These states are calculated without spin–orbit coupling, which would split Au 5d."], "values": {"filled_shells": {"Cu 3d": {"electrons_per_atom": 9.7, "centre_eV": -3.91, "lower_mark_eV": -5.0, "upper_mark_eV": -3.1}, "Au 5d": {"electrons_per_atom": 9.6, "centre_eV": -6.22, "lower_mark_eV": -7.6, "upper_mark_eV": -4.1}, "Al 3p": {"electrons_per_atom": 2.4, "centre_eV": -4.71, "lower_mark_eV": -9.0, "upper_mark_eV": -1.1}}, "states_at_the_fermi_level_per_eV_per_atom": 0.25, "mean_states_per_eV_per_atom_in_ranges_from_the_fermi_level": {"−1.5 to 0 eV": 0.23, "−0.3 to 0 eV": 0.21, "0 to 0.3 eV": 0.28, "0 to 1.5 eV": 0.31}, "shares_at_the_fermi_level_percent": {"Al 3p": 44, "Cu 3d": 9, "Au 5d": 8, "the rest": 39}, "states_at_the_fermi_level_per_eV_per_atom_of_its_element": {"Cu 3d": 0.092, "Au 5d": 0.074, "Al 3p": 0.22}}, "structure": {"cell": {"a": 3.085, "b": 3.679, "c": 5.242}, "sites": [["Cu", "1a", 0, 0, 0], ["Au", "1d", 0.5, 0.5, 0.294], ["Al", "1a", 0, 0, 0.5158], ["Al", "1d", 0.5, 0.5, 0.8031]], "relaxed_in": "r²SCAN", "starting_structure": "a calculated one from the Alexandria database"}, "ground_state": {"method": "r²SCAN", "program": "our DFT code", "energy_above_hull_meV_per_atom": 135, "magnetic_order": "none"}, "notes_on_the_results": {"notes": ["Within 1.5 eV of the Fermi level the density of states, per eV and atom and averaged over about 0.1 eV, is highest (0.34) at +0.50 eV. Within 1.5 eV of the Fermi level it is lowest (0.17) at −0.50 eV."]}, "run_times": {"this_property": ["Our DFT code, r²SCAN single point with density of states (4 atoms, 840 k-points, 4,914-point k-mesh for the density of states): 39 s on 4 vCPUs (Intel Xeon)."]}}